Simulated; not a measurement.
{"formula": "ZnSiAsP", "space_group": "I2_12_12_1", "property": "point defect", "of": {"defect": "As vacancy"}, "method": {"name": "r²SCAN supercell at one k-point, searched from several starting structures in PBEsol, corrected for its size, and set against HSE06's band edges", "program": "VASP 6.6.1, with our DFT code for the band edges and the permittivity, and pydefect 0.10.1 for the correction", "known_error": "Seven anion vacancies' levels were 0.6 eV from measured ones on average; formation energies were 0.5 eV off for Schottky and Frenkel pairs, nearly all in halides, and a like calculation of neutral oxygen vacancies was 0.8 eV off."}, "notes": ["Charges from +3 to −1 were calculated, in a supercell of 48 atoms whose images lie 10.2 Å apart. There, at one mean-value k-point, away from Γ, VASP relaxed twelve defect structures with PBEsol, and then, with r²SCAN, the best at each charge that the defect held. A relaxation stops, often at its first step in the second functional, once it is predicted to gain under 4 meV more in the first or 8 meV in the second, and that gain is counted. One that runs out of steps may have up to 50 meV left. The size correction (after Kumagai and Oba) uses a static permittivity of 11.9.", "The remaining notes are on the crystal's structure and ground state.", "The gap in r²SCAN is typically 20 to 30% too narrow, by our tests."], "caution": "Some of these results are doubtful; see the notes after them.", "values": {"host_band_gap_eV": 1.81, "stable_charges": [1, 0, -1], "transition_levels": [{"charges": "+1/0", "above_valence_band_eV": 0.75, "below_conduction_band_eV": 1.06}, {"charges": "0/-1", "above_valence_band_eV": 0.95, "below_conduction_band_eV": 0.87}], "formation_energy_with_fermi_level_at_valence_band_top_eV": {"+1": 1.68, "0": 2.44, "-1": 3.38}, "formation_energy_with_fermi_level_in_mid_gap_eV": 2.44, "growth_for_these_energies": {"favours_the_defect": "most", "chemical_potentials_from_elements_at_0_K_eV": {"As": -0.56}, "in_equilibrium_with": ["the phases into which the crystal would decompose, in its place", "elemental Si", "elemental Zn", "solid ZnSiAs₂ from the Materials Project"]}, "opposite_growth": {"chemical_potentials_from_elements_at_0_K_eV": {"As": 0.0}, "in_equilibrium_with": ["the phases into which the crystal would decompose, in its place", "elemental As"], "adds_to_formation_energy_eV": 0.56}, "unpaired_electrons": {"+1": 0, "0": 1, "-1": 0}, "capture_of_a_carrier": {"charge_before": -1, "captures": "hole", "zero_phonon_line_eV": 0.95, "relaxation_energy_eV": 0.43, "mean_phonon_energy_meV": 14, "huang_rhys_factor": 31.8, "classical_barrier_to_nonradiative_capture_eV": 0.15, "emission_peak_if_radiative_eV": 0.51, "emission_width_at_300_K_eV": 0.36}}, "structure": {"cell": {"a": 5.471, "b": 5.509, "c": 10.694}, "sites": [["Zn", "4c", 0, 0.25, 0.1175], ["Si", "4c", 0, 0.25, 0.6213], ["As", "4a", 0.26, 0, 0.25], ["P", "4b", 0.25, 0.5197, 0]], "relaxed_in": "r²SCAN", "starting_structure": "a calculated one from the Materials Project"}, "ground_state": {"method": "r²SCAN", "program": "our DFT code", "energy_above_hull_meV_per_atom": 8, "magnetic_order": "none"}, "notes_on_the_results": {"notes": ["Aligned by the mean electrostatic potential, HSE06's valence-band top lies 0.27 eV below r²SCAN's, and its conduction-band bottom 0.13 eV above r²SCAN's, whose gap is 1.41 eV with the supercell's settings. Unless it is said below, a deep level stays put while those edges move, so its depth changes by that edge's shift.", "At a charge of +1, its 2 nearest Si (at first 2.35 Å away) move about 0.2 Å inwards, and its 2 nearest Zn (at first 2.44 Å away) move about 0.2 Å outwards. At a charge of 0, with one unpaired electron and 45% of the atoms' spin on two Si, its 2 nearest Si (at first 2.35 Å away) move by 0.1 to 0.3 Å inwards, and its 2 nearest Zn (at first 2.44 Å away) move by up to 0.2 Å outwards and 0.4 Å inwards. At a charge of −1, its 2 nearest Si (at first 2.35 Å away) move about 0.25 Å inwards, and its 2 nearest Zn (at first 2.44 Å away) move about 0.55 Å inwards.", "These energies put the crystal 8 meV per atom above its competing phases of other formulas, which is within the functional's error, so it is taken as level with them, which narrows the chemical potentials' range or fixes them.", "At a charge of −1 the defect can capture a hole from the valence-band top, which frees 0.95 eV. The atoms then move, by 8.1 amu^½ Å in mass-weighted distance, and give 0.43 eV to phonons, so the emission peaks at 0.51 eV. Of that relaxation, 0.02 eV is the correction for the cell's size, mostly for the ions' polarisation beyond it. The motion and its forces are only those within the cell. By the forces that set off that motion, the phonons' mean energy is 14 meV, and so the Huang–Rhys factor is 32. That makes the band 0.18 eV wide at half its height in the cold, and 0.36 eV at 300 K. The two states' parabolas cross 0.15 eV up, which is the classical barrier to capture without light. Any error in HSE06's gap passes into these energies. Stiff modes rule the phonons' mean energy, so the Huang–Rhys factor is a lower bound. In our tests in GaN, this method's emission peaks were 0.15 to 0.9 eV too low.", "The charge 0 is stable by only 0.10 eV, which is within this method's error, so it may not be stable at all."]}, "run_times": {"this_property": ["Our DFT code, r²SCAN single point (8 atoms, 72 k-points): 11 s on 4 vCPUs (Intel Xeon Platinum 8259CL).", "Our DFT code, HSE06 single point with band energies (8 atoms, 5×5×5 k-mesh, bands at 3 k-points): 69 s on 16 vCPUs (AMD EPYC).", "Our DFT code, r²SCAN single point with band energies (8 atoms, 128 k-points, bands at 4 k-points): 10 s on 4 vCPUs (AMD EPYC).", "Our DFT code, r²SCAN DFPT Γ-point phonons, permittivity and Born charges with their ground state (8 atoms, 128 k-points, 432-point k-mesh for the density and further k-points of its own for the field's response): 43 s on 16 vCPUs (AMD EPYC).", "pydefect, finite-size charge corrections, 12 runs: 2 to 3 s each on 4 vCPUs (AMD EPYC), summing to 31 s.", "Its runs, timed or not, include those on the perfect crystal, and any on an element, but not those behind its hull of competing phases."]}}